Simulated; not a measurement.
{"formula": "La2MgGe3", "space_group": "Pnma", "property": "electric field gradients and quadrupole couplings", "method": {"name": "r²SCAN", "program": "dft", "known_error": "In our tests on 74 crystals, 83 quadrupole couplings of various elements lay typically 10% from the measured ones, and within 25% four times in five, though small ones can be far off."}, "notes": ["The gradients are for atoms at rest. Vzz is the tensor's principal value of largest size. A coupling is the size of eQVzz/h, for the isotope's tabulated quadrupole moment Q (Stone, IAEA, INDC(NDS)-0833, 2021). A site's number counts its element's sites in the structure's order."], "caution": "Some of these results are doubtful; see the notes after them.", "values": {"sites": {"La1": {"Vzz_1e21_V_per_m2": -3.21, "asymmetry": 0.85, "Vzz_axis": "at 80° to its shortest bond (to Ge)", "isotope": "139La", "quadrupole_coupling_size_MHz": 16.0, "highest_NQR_line_MHz": 3.16}, "La2": {"Vzz_1e21_V_per_m2": 4.69, "asymmetry": 0.78, "Vzz_axis": "along b", "isotope": "139La", "quadrupole_coupling_size_MHz": 23.4, "highest_NQR_line_MHz": 4.68}, "Mg": {"Vzz_1e21_V_per_m2": -0.81, "asymmetry": 0.99, "isotope": "25Mg", "quadrupole_coupling_size_MHz": 3.89, "highest_NQR_line_MHz": 1.03}, "Ge1": {"Vzz_1e21_V_per_m2": 7.73, "asymmetry": 0.94, "isotope": "73Ge", "quadrupole_coupling_size_MHz": 36.7, "highest_NQR_line_MHz": 5.65}, "Ge2": {"Vzz_1e21_V_per_m2": 3.05, "asymmetry": 0.21, "isotope": "73Ge", "quadrupole_coupling_size_MHz": 14.4, "highest_NQR_line_MHz": 2.4}, "Ge3": {"Vzz_1e21_V_per_m2": -10.1, "asymmetry": 0.64, "isotope": "73Ge", "quadrupole_coupling_size_MHz": 47.9, "highest_NQR_line_MHz": 7.71}}}, "structure": {"cell": {"a": 7.069, "b": 4.504, "c": 19.046}, "sites": [["La", "4c", 0.1629, 0.25, 0.0812], ["La", "4c", 0.1962, 0.25, 0.2999], ["Mg", "4c", 0.4488, 0.25, 0.9403], ["Ge", "4c", 0.129, 0.25, 0.6883], ["Ge", "4c", 0.2453, 0.25, 0.467], ["Ge", "4c", 0.4872, 0.25, 0.6901]], "relaxed_in": "r²SCAN", "starting_structure": "a calculated one from the Alexandria database"}, "ground_state": {"method": "r²SCAN", "program": "dft", "energy_above_hull_meV_per_atom": 0, "magnetic_order": "none"}, "notes_on_the_results": {"notes": ["At Mg, Ge1, Ge2 and Ge3, a coarser mesh of k-points may change the gradient by up to a quarter, or by 0.04 × 10²¹ V/m² where it is small.", "Where the asymmetry is near 1, Vzz's sign and axis say little.", "The remaining notes are on the crystal's structure and ground state.", "The ground state's bands, in r²SCAN, touch or overlap only slightly, and that functional can close a real gap."]}, "run_times": {"this_property": ["r²SCAN single point with electric field gradients, 2 runs (24 atoms): 67 s (160 k-points) and 73 s (308 k-points) on 16 vCPUs (Intel Xeon)."]}}